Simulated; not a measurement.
{"formula": "ZrFe4P2", "space_group": "P4_2/mnm", "property": "dilute substitutional solute", "of": {"solute": "Al"}, "method": {"name": "r²SCAN supercell, relaxed in a fixed cell and corrected for its strain", "program": "dft", "known_error": "In pure non-magnetic metals, plain r²SCAN missed 22 measured heats of solution by 0.13 eV on average and up to 0.5, 32 changes of volume by 0.6 Å³ and up to 3.8, with transition metals' the worst, and 18 bindings with a vacancy by 0.07 eV and up to 0.2, and all three heats at saturation were 0.3 to 0.7 eV too high; no compound was checked; no magnet was checked in this functional."}, "notes": ["One atom of Al took the place of one of Fe or P or Zr in a ferromagnetic supercell of 56 atoms that repeats every 9.9 Å, and the atoms were relaxed in the fixed cell. Each of three unlike sites was calculated.", "The remaining notes are on the crystal's structure and ground state.", "r²SCAN can give a metal moments that are too large, or that the real one lacks, and can choose the wrong order."], "caution": "Some of these results are doubtful; see the notes after them.", "structure": {"cell": {"a": 7.029, "c": 3.637}, "sites": [["Zr", "2a", 0, 0, 0], ["Fe", "8i", 0.1598, 0.5898, 0], ["P", "4f", 0.289, 0.289, 0]], "relaxed_in": "r²SCAN", "starting_structure": "a calculated one from the Materials Project"}, "values": {"replaces": "Fe", "heat_of_solution_from_its_element_eV": 0.14, "chemical_potential_of_the_replaced_atom_for_that_heat_from_its_element_eV": -0.03, "heat_of_solution_at_saturation_eV": 0.82, "change_of_volume_Å3_per_solute_atom": 0.5}, "ground_state": {"method": "r²SCAN", "program": "dft", "energy_above_hull_meV_per_atom": 0, "magnetic_order": "ferromagnetic"}, "notes_on_the_results": {"notes": ["Its heat of solution on Fe is 0.14 eV, counted from fcc Al (space group Fm-3m). That is for the growth of the host that favours the solute most, with a chemical potential, counted from the element at 0 K, of −0.03 eV for Fe, in equilibrium with solid ZrP from the Materials Project and solid ZrFe₅P₃ from our own calculations. The heat would be 0.65 eV on P and 1.81 eV on Zr, in the growth that favours each. So those differences needn't be site preferences. The Al prefers the site of Fe to that of P by 0.64 eV where the host is grown poorest in Fe, the site of Fe to that of P by 0.48 eV where it is poorest in P, and the site of Fe to that of P by 0.57 eV where it is poorest in Zr. At saturation the heat on Fe is 0.82 eV, with chemical potentials, counted from the elements at 0 K, of −0.67 eV for Al and −0.03 eV for Fe, in equilibrium with solid ZrP from the Materials Project, solid ZrFe₅P₃ from our own calculations and solid Fe₅Al (structure by analogy). That heat depends on how stable solid ZrFe₅P₃ and solid Fe₅Al really are, for which only a predicted structure was used. The higher the heat at saturation, the less dissolves.", "With the Al on Fe, relaxing moves the nearest atoms: 3 P by 0.05 to 0.20 Å outwards; 6 Fe by 0.02 Å inwards on average. The Al ends 0.08 Å off the site, and as nearest neighbours has 3 P at 2.43 Å and 6 Fe at 2.50 to 2.57 Å. By the cell's stress and the host's bulk modulus, each atom of Al would swell the crystal by 0.5 Å³, or 4% of a mean atom's volume. The Al has next to no moment. It changes the crystal's net moment by −4.06 μB.", "On P the Al would change the volume by +5.5 Å³, has next to no moment, and has 6 Fe at 2.40 Å and 2 Zr at 2.87 Å. On Zr it would change the volume by −1.7 Å³, has a moment of 0.12 μB against the host's, and has 6 P at 2.72 to 3.20 Å and 12 Fe at 2.73 to 3.49 Å.", "No site between the atoms was calculated. Each cell was relaxed again after the Al had been pushed 0.3 Å off its place, so that no symmetry could hold it. That lowered the cell's energy by 0.04 eV for the lone Al on Zr, and the results above are for that form. A lower form may still have been missed. Zero-point motion and the entropy of vibrations are left out."]}, "run_times": {"this_property": ["Choice of a supercell: 1 s on 16 vCPUs (Intel Xeon).", "r²SCAN single point, 7 runs (spin-polarised): from 19 s (14 atoms, 800 k-points) to 15 min (56 atoms, 200 k-points) on 16 vCPUs, summing to 31 min.", "r²SCAN relaxation in a fixed cell, 10 runs (56 atoms, 3×3×3 k-mesh, spin-polarised): from 48 s (4 steps) to 6.3 min (11 steps) on 16 vCPUs (AMD EPYC), summing to 24 min.", "Together these used 15 vCPU-hours.", "Its runs, timed or not, include those on the perfect crystal, but not any shared ones behind its elements' energies and its competing phases."]}}